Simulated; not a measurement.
{"formula": "Y12Si5S28", "space_group": "P1", "property": "effective masses", "method": {"name": "r²SCAN without spin–orbit coupling or phonons, as the bare bands' conductivity masses, averaged over each edge's carriers at 300 K", "program": "The DFT code and BoltzTraP2 26.3.1", "known_error": "We have no test on bands as narrow as its holes', whose masses depend strongly on the functional, and whose real carriers often hop as small polarons, while in our tests the electrons' masses of 12 semiconductors were 8% off HSE06's."}, "notes": ["A carrier's mass is the harmonic mean over directions.", "The distance to the next band is the least at one k-point, among the states within 0.1 eV of the edge.", "Values are capped at 50 mₑ. A heavier mass is only rough, and the interpolation's noise can make it far too light.", "The calculated cell is nearly 2 copies of a smaller one. That folds the bands, so the next band can be the same one, brought from another wavevector.", "The remaining notes are on the crystal's structure and ground state.", "The gap in r²SCAN is typically 20 to 30% too narrow, by our tests."], "values": {"electron_mass_mₑ": 2.1, "electron_masses_by_direction_mₑ": {"at 8° from [1−1−1]": 1.4, "at 20° from [11−1]": 1.9, "at 9° from [1−11]": 4.6}, "electron_density_of_states_mass_mₑ": 1.9, "effective_density_of_conduction_states_at_300_K_per_cm3": 6.8e+19, "distance_to_the_next_conduction_band_eV": 0.32, "hole_mass_mₑ": 4.4, "hole_masses_by_direction_mₑ": {"at 2° from a": 1.6, "at 4° from [01−1]": 41, "at 4° from [1−1−1]": "over 50"}, "hole_density_of_states_mass_mₑ": 6.5, "effective_density_of_valence_states_at_300_K_per_cm3": 4.1e+20, "distance_to_the_next_valence_band_eV": 0.03}, "structure": {"cell": {"a": 9.775, "b": 11.329, "c": 11.342, "alpha": 61.04, "beta": 64.49, "gamma": 64.45}, "sites": [["Y", "1a", 0, 0, 0], ["Y", "1a", 0.0014, 0.5176, 0.4631], ["Y", "1a", 0.0893, 0.2352, 0.1769], ["Y", "1a", 0.1002, 0.6959, 0.7004], ["Y", "1a", 0.213, 0.5754, 0.0617], ["Y", "1a", 0.2358, 0.0849, 0.5371], ["Y", "1a", 0.5041, 0.9524, 0.95], ["Y", "1a", 0.5174, 0.4734, 0.4186], ["Y", "1a", 0.6457, 0.3409, 0.7893], ["Y", "1a", 0.6485, 0.8095, 0.3023], ["Y", "1a", 0.7284, 0.0433, 0.4975], ["Y", "1a", 0.7391, 0.5311, 0.0153], ["Si", "1a", 0.2044, 0.3474, 0.738], ["Si", "1a", 0.2019, 0.857, 0.2494], ["Si", "1a", 0.5365, 0.2731, 0.1543], ["Si", "1a", 0.5348, 0.7752, 0.6592], ["Si", "1a", 0.8706, 0.9897, 0.7744], ["S", "1a", 0.0057, 0.9857, 0.5528], ["S", "1a", 0.0341, 0.5033, 0.9946], ["S", "1a", 0.1047, 0.8358, 0.8418], ["S", "1a", 0.1243, 0.3298, 0.3345], ["S", "1a", 0.2004, 0.6727, 0.4296], ["S", "1a", 0.2042, 0.1674, 0.9237], ["S", "1a", 0.2822, 0.8141, 0.0621], ["S", "1a", 0.2926, 0.3109, 0.5481], ["S", "1a", 0.3382, 0.9785, 0.2205], ["S", "1a", 0.3565, 0.4587, 0.7026], ["S", "1a", 0.3899, 0.8031, 0.5455], ["S", "1a", 0.3973, 0.3048, 0.0343], ["S", "1a", 0.4486, 0.4606, 0.1963], ["S", "1a", 0.4476, 0.9648, 0.6981], ["S", "1a", 0.5296, 0.5975, 0.8468], ["S", "1a", 0.5425, 0.0845, 0.3325], ["S", "1a", 0.6064, 0.6831, 0.1798], ["S", "1a", 0.6449, 0.146, 0.7083], ["S", "1a", 0.7105, 0.5078, 0.5121], ["S", "1a", 0.7209, -0.002, 1.0024], ["S", "1a", 0.7634, 0.7781, 0.5156], ["S", "1a", 0.7659, 0.2756, 0.0097], ["S", "1a", 0.7716, 0.3006, 0.306], ["S", "1a", 0.7803, 0.805, 0.8102], ["S", "1a", 0.9603, 0.1693, 0.7311], ["S", "1a", 0.9638, 0.716, 0.214], ["S", "1a", 0.9738, 0.49, 0.7338], ["S", "1a", 0.9758, 0.0072, 0.2493]], "relaxed_in": "r²SCAN", "starting_structure": "a calculated one from the Materials Project"}, "ground_state": {"method": "r²SCAN", "program": "dft", "energy_above_hull_meV_per_atom": 14, "magnetic_order": "none"}, "notes_on_the_results": {"notes": ["Holes: 1.58 mₑ at 2° from a, 40.9 at 4° from [01−1] and 51 at 4° from [1−1−1], with a harmonic mean of 4.44. Their density-of-states mass, with all bands and valleys, is 6.46 mₑ. At the edge's own wavevector, the next band lies 0.10 eV lower. Among the states within 0.1 eV of the edge, that vertical distance falls to about 0.03 eV."]}, "run_times": {"this_property": ["r²SCAN single point with band energies, 5 runs (45 atoms, 12 k-points): from 53 s (bands at 37 k-points) to 3.7 min (bands at 320 k-points) on 16 vCPUs (AMD EPYC), summing to 13 min.", "BoltzTraP2, band interpolation and Boltzmann transport (45 atoms, 8 bands, 337 irreducible k-points): 4 s on 4 vCPUs (AMD EPYC).", "Together these used 3.5 vCPU-hours."]}}